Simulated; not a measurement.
{"formula": "Nb3Ru", "space_group": "Cmcm", "property": "Bader charges", "method": {"name": "r²SCAN, with Bader's analysis of the density", "program": "our DFT code", "known_error": "In our tests on over 100 crystals, our DFT code's and VASP's mean charges of an element differed by 0.01 e in the median, and by about 0.3 e at most, in perchlorates, where our DFT code's match a calculation with all the electrons."}, "notes": ["Sites are numbered by element in the order of the structure's list, and are given only where an element's atoms differ by 0.05 e or more.", "A Bader charge is not an oxidation state: in a salt it's usually smaller, and in an alloy it also counts how the atoms share the space.", "Our own script averages the atoms' charges, and gives any maximum of the density on a bond between two like atoms of a non-metal or metalloid to those atoms.", "Electrons between the atoms, as in an electride, count as an atom's unless the density has a maximum there."], "structure": {"cell": {"a": 6.453, "b": 9.105, "c": 4.556}, "sites": [["Nb", "4c", 0, 0.1245, 0.25], ["Nb", "8g", 0.2478, 0.3754, 0.25], ["Ru", "4c", 0, 0.6254, 0.25]], "relaxed_in": "r²SCAN", "starting_structure": "a calculated one from the Alexandria database"}, "values": {"mean_charges_e": {"Nb": 0.46, "Ru": -1.39}, "charges_of_unlike_sites_e": {"Nb1": 0.12, "Nb2": 0.64}, "mean_basin_volumes_Å3": {"Nb": 15.6, "Ru": 20.1}}, "ground_state": {"method": "r²SCAN", "program": "our DFT code", "energy_above_hull_meV_per_atom": 14, "magnetic_order": "none"}, "notes_on_the_results": {"notes": ["The remaining notes are on the crystal's structure and ground state.", "The crystal lies 14 meV per atom above another structure of this formula, one from OQMD in space group P4/mmm."]}, "run_times": {"this_property": ["Our DFT code, r²SCAN single point with Bader charges (8 atoms, 672 k-points): 26 s on 4 vCPUs (AMD EPYC)."]}}